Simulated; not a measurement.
{"formula": "Ca8Mg2In", "space_group": "Imm2", "property": "plasma frequency and Fermi velocity", "method": {"name": "r²SCAN", "program": "The DFT code and BoltzTraP2 26.3.1", "known_error": "In our tests on 28 metals, its plasma frequencies missed the measured ones by 13% in the median and were mostly too high, most of all in the magnets Fe and FeSn, at 1.7 and 2.6 times the measured."}, "notes": ["BoltzTraP2 interpolated the bands from 639 irreducible k-points. The sums over the Fermi surface are at 300 K, without spin–orbit coupling. The plasma frequency is Drude's, unscreened. All electrons are taken to have one mean free path λ, which isn't calculated. Correlations that make electrons heavier are left out."], "values": {"plasma_frequency_eV": 2.32, "rms_fermi_velocity_1e5_m_per_s": 2.86, "resistivity_times_mean_free_path_1e-16_ohm_m2": 28.1, "lowest_plasma_frequency_eV": 2.11, "highest_plasma_frequency_eV": 2.61, "resistivity_times_mean_free_path_along_best_axis_1e-16_ohm_m2": 23.3, "resistivity_times_mean_free_path_along_worst_axis_1e-16_ohm_m2": 33.8}, "structure": {"cell": {"a": 5.494, "b": 17.881, "c": 8.082}, "sites": [["Ca", "2a", 0, 0, 0], ["Ca", "2b", 0, 0.5, 0.1697], ["Ca", "4d", 0, 0.1536, 0.6184], ["Ca", "4d", 0, 0.2105, 0.0942], ["Ca", "4d", 0, 0.3949, 0.7962], ["Mg", "4d", 0, 0.3428, 0.3883], ["In", "2a", 0, 0, 0.4026]], "relaxed_in": "r²SCAN", "starting_structure": "a calculated one from the Alexandria database"}, "ground_state": {"method": "r²SCAN", "program": "dft", "energy_above_hull_meV_per_atom": 49, "magnetic_order": "none"}, "notes_on_the_results": {"notes": ["The plasma frequency is 2.61 eV along a, 2.23 along c and 2.11 along b, with a root mean square of 2.32. On their own k-mesh, these sums have 0.91 states per eV and atom at the Fermi level.", "The resistivity times λ is 23.3 × 10⁻¹⁶ Ω m² along a, 29.4 along c and 33.8 along b, with a harmonic mean of 28.1."]}, "run_times": {"this_property": ["r²SCAN single point with band energies, 7 runs (11 atoms, 135 k-points): from 12 s (bands at 40 k-points) to 47 s (bands at 639 k-points) on 16 vCPUs (AMD EPYC), summing to 3.5 min.", "BoltzTraP2, band interpolation and Boltzmann transport, 4 runs (11 atoms, 9 bands): from 2 s (40 irreducible k-points) to 5 s (639 irreducible k-points) on 4 vCPUs (AMD EPYC), summing to 12 s.", "Together these used 57 vCPU-minutes."]}}